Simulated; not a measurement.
{"formula": "OsSe2", "space_group": "Pa-3", "property": "relaxed structure and ground state", "method": {"name": "r²SCAN", "program": "VASP 6.6.1", "in_general": "The crystal is relaxed with density functional theory in VASP, a plane-wave PAW code, using r²SCAN, a meta-GGA functional, with spin. DFT starts from a learned potential's guess (PET-MAD or PET-OMat) where that lies near the starting structure, and from the starting structure too where the guess goes far. A few collinear magnetic orders are tried wherever a moment survives, and the relaxation keeps the starting symmetry unless such an order lowers it. All this is at 0 K, for perfectly ordered crystals, without zero-point energy, spin–orbit coupling, a Hubbard U or long-range dispersion forces. VASP gives the energies, forces and stresses, and our own optimiser moves the atoms and the cell, with the stress corrected for the finite cutoff."}, "structure": {"cell": {"a": 5.974}, "sites": [["Os", "4a", 0, 0, 0], ["Se", "8c", 0.3784, 0.3784, 0.3784]], "relaxed_in": "r²SCAN", "starting_structure": "a measured one from the Crystallography Open Database", "before_relaxation": {"space_group": "Pa-3", "cell": {"a": 5.946}, "sites": [["Os", "4a", 0, 0, 0], ["Se", "8c", 0.382, 0.382, 0.382]]}}, "values": {"volume_Å3_per_atom": 17.77, "density_g_per_cm3": 10.85, "formation_energy_eV_per_atom": -0.274, "cohesive_energy_eV_per_atom": 4.64, "band_gap_eV": 0.0, "magnetic_order": "none"}, "measured": ["Measured at an unlisted temperature: a = 5.946 Å (Stassen and Heyding, Canadian Journal of Chemistry, 1968; COD 9012407). The relaxed volume is 1.4% larger. In the measured cell, the relaxed fractional coordinates put every atom within 0.04 Å of its measured place. One Se atom's nearest Se in the measured crystal lies at 2.43 Å, and in the relaxed one those two lie 2.52 Å apart. Either the calculation or the measurement may be at fault, since published coordinates are often much less sure than the cell."], "notes_on_the_results": {"notes": ["Relaxed OsSe₂: space group Pa-3, 12 atoms in the primitive cell, 17.77 Å³ per atom, 10.85 g/cm³", "Neighbours: Os has 6 Se at 2.48 Å [OsSe₆ octahedron, angles 85 to 95°]. Se has 3 Os at 2.48 Å and 1 Se at 2.52 Å.", "Formation energy: −0.274 eV per atom, from hcp Os (space group P6_3/mmc) and trigonal Se (space group P3_121).", "Cohesive energy: 4.64 eV per atom, from free atoms. The elements' own are Os 8.04, Se 2.53. These all leave out spin–orbit coupling, which usually lowers a free atom's energy more than a bound one's, and so would probably lower the crystal's cohesive energy.", "Magnetism: no moments. No lower state came from starting with parallel spins.", "Band gap (r²SCAN): none, or under 0.05 eV, as the valence and conduction bands touch or nearly do. The density of states at the Fermi level, averaged over about 0.1 eV, is under 0.02 per eV per atom."]}, "run_times": {"this_calculation": ["VASP, r²SCAN single point, 4 runs (12 atoms): from 77 s (108 k-points, light settings) to 2.9 min (108 k-points, spin-polarised, light settings) on 4 vCPUs (AMD EPYC), summing to 7.9 min.", "The learned potential PET-OMat, finite-difference Hessian to precondition DFT's relaxation (12 atoms): 12 s on 4 vCPUs (AMD EPYC).", "VASP, r²SCAN relaxation (12 atoms, 5×5×5 k-mesh, 2 steps): 74 s on 16 vCPUs (AMD EPYC).", "VASP, r²SCAN single point with band energies (12 atoms, 250 k-points, bands at 130 k-points): 2.6 min on 16 vCPUs (Intel Xeon).", "Together these used 94 vCPU-minutes."]}}